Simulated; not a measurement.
{"formula": "ScGaO3", "space_group": "C2/c", "property": "band gap's change with temperature", "method": {"name": "the non-adiabatic theory of Allen, Heine and Cardona, with r²SCAN's electrons and harmonic phonons from displaced atoms in a supercell, and a learned potential's thermal expansion", "program": "VASP 6.6.1, with our DFT code for the Born charges, the electronic permittivity and the expansion's effect on the gap; UPET 0.3.1 for the learned potentials; phonopy 4.13.0 to test the phonons; and our own scripts for the force constants, the longest polar waves, Fröhlich's estimate and the expansion", "known_error": "In our tests on tetrahedral group IV, III–V and II–VI semiconductors, 12 slopes near 300 K were typically 12% off measurement, mostly too gentle, and 15 zero-point shifts 40% off (most against the values in Miglio et al., arXiv:2011.12765), mostly too large in size, but other crystals may err far more: in LiH the method missed nearly all of the gap's measured fall from 0 to 300 K."}, "notes": ["Each shift, and each change of the cell, is from the static crystal, whose atoms are at rest. A band edge's shift is positive upward in energy. The edges' wave vectors are the ground state's, and a real or warm crystal may order its valleys otherwise. Excitons, spin–orbit coupling and the phonons' anharmonicity are left out.", "The thermal expansion is by the quasi-harmonic approximation to first order, in the learned potential PET-OMAD, on a structure that the potential relaxed and DFT didn't. Its strains are put on the cell that is given, and DFT gives their effect on the gap.", "Such potentials' expansions are typically 10 to 20% off measurement, and sometimes far more, and they often err on which axis expands more.", "The phonons were calculated in one supercell, of 80 atoms and with one wave vector for its electrons, and interpolated to a mesh of 12×12×14, with a correction for longer polar waves.", "A broadening of the levels by 20 meV leaves the polar phonons' part of the slope unsure by about 20%, and usually too steep.", "Fröhlich's binding, αħω, is what the field of the polar phonons alone would give a carrier at its band edge, and is only for comparison. Its mass is the square of the mean of √m over directions and over the edge's bands, a polar phonon's energy from the edge.", "A band edge's k is in the reciprocal vectors of the cell that is given.", "The gap at 300 K is the ground state's gap plus the shift, so it has that gap's error.", "The remaining notes are on the crystal's structure and ground state.", "The gap in r²SCAN is typically 20 to 30% too narrow, by our tests."], "caution": "The crystal's structure or ground state is in some doubt; see the notes after the results.", "values": {"slope_at_300_K_meV_per_K": -0.82, "zero_point_shift_meV": -555, "shift_at_300_K_meV": -679, "change_from_0_to_300_K_meV": -124, "band_gap_at_300_K_in_r²SCAN_eV": 3.51, "by_vibrations_at_a_fixed_lattice": {"slope_at_300_K_meV_per_K": -0.71, "zero_point_shift_meV": -509, "shift_at_300_K_meV": -617}, "by_thermal_expansion": {"slope_at_300_K_meV_per_K": -0.11, "zero_point_shift_meV": -46, "shift_at_300_K_meV": -62}, "valence_edge_at_a_fixed_lattice": {"at": "the zone-boundary point k = (1, 0, 0)", "slope_at_300_K_meV_per_K": 0.41, "zero_point_shift_meV": 306, "shift_at_300_K_meV": 367}, "conduction_edge_at_a_fixed_lattice": {"at": "Γ", "slope_at_300_K_meV_per_K": -0.3, "zero_point_shift_meV": -203, "shift_at_300_K_meV": -250}, "frohlich_coupling": {"hole": 3.9, "electron": 1.7}, "frohlich_binding_meV": {"hole": 305, "electron": 135}, "frohlich_mass_m_e": {"hole": 2.7, "electron": 0.53}, "mean_electronic_permittivity": 3.9, "mean_static_permittivity": 12.3, "mean_polar_phonon_meV": 78, "mean_phonon_meV": 48, "rms_displacement_along_one_axis_pm": {"O": {"0 K": 5.4, "300 K": 7.6}, "Sc": {"0 K": 4.1, "300 K": 6.7}, "Ga": {"0 K": 3.6, "300 K": 6.5}}, "volume_change_in_a_learned_potential_percent": {"0 K": 0.79, "300 K": 1.11}, "axes_change_at_300_K_in_a_learned_potential_percent": {"a": 0.54, "b": 0.23, "c": 0.34}}, "structure": {"cell": {"a": 9.752, "b": 9.09, "c": 5.386, "beta": 100.1}, "sites": [["Sc", "4e", 0, 0.0962, 0.25], ["Sc", "4e", 0, 0.7188, 0.25], ["Ga", "8f", 0.1953, 0.4077, 0.3], ["O", "8f", 0.1113, 0.0919, 0.6245], ["O", "8f", 0.1133, 0.2547, 0.1121], ["O", "8f", 0.138, 0.4244, 0.6116]], "relaxed_in": "r²SCAN", "starting_structure": "a calculated one from the Alexandria database"}, "ground_state": {"method": "r²SCAN", "program": "our DFT code", "energy_above_hull_meV_per_atom": 7, "band_gap_eV": 4.19, "magnetic_order": "none"}, "notes_on_the_results": {"notes": ["A second learned potential, PET-MAD, gives its own expansion, likewise of a structure that it relaxed, which moves the gap by −41 meV at 0 K and −51 meV at 300 K, with a slope of −0.081 meV/K.", "Halving that mesh moves the shifts at 0 and 300 K by 12 and 11 meV, and the slope by 0.00 meV/K.", "In VASP's runs for the vibrations, the gap between the wave vectors of the ground state's edges is 4.15 eV before any shift.", "The remaining notes are on the crystal's structure and ground state.", "The crystal lies 7 meV per atom above another structure of this formula, one from the Materials Project in space group P6_3cm."]}, "run_times": {"this_property": ["Our DFT code, r²SCAN single point (20 atoms, 48 k-points): 10 s on 4 vCPUs (AMD EPYC).", "Our DFT code, r²SCAN single point, 7 runs (20 atoms, 180 k-points): 8 to 11 s each on 16 vCPUs (AMD EPYC), summing to 62 s.", "Our DFT code, r²SCAN DFPT permittivity and Born charges with their ground state (20 atoms, 48 k-points, further k-points of its own for the field's response): 16 s on 16 vCPUs (AMD EPYC).", "The learned potential PET-OMAD, relaxation, and quasi-harmonic phonons in supercells (20-atom unit cell): 3.0 min on 16 vCPUs (AMD EPYC).", "Our DFT code, r²SCAN single point with band energies, 7 runs (20 atoms, 48 k-points, bands at 58 k-points): 7 to 10 s each on 16 vCPUs (AMD EPYC), summing to 60 s.", "Our DFT code, r²SCAN single point with band energies, 3 runs (20 atoms, 48 k-points): from 10 s (bands at 1 k-point) to 11 s (bands at 8 k-points) on 4 vCPUs (AMD EPYC), summing to 32 s.", "The learned potential PET-MAD, relaxation, and quasi-harmonic phonons in supercells (20-atom unit cell): 3.7 min on 16 vCPUs (AMD EPYC)."]}}